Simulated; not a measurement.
{"formula": "Hg(ClO3)(OH)", "space_group": "Pbcm", "property": "orbital make-up of the electronic states", "method": {"name": "r²SCAN+rVV10, with Löwdin's projections of the states", "program": "our DFT code", "known_error": "In our tests on 61 crystals, our DFT code and VASP agreed within 0.05 eV on a centre and 1 point on a share nine times in ten, but another choice of orbitals often changes a share by 10 to 60% of itself, and typically moves a centre by 0.1 eV, or by 0.3 for an early metal's d and 0.7 for a metal's p."}, "notes": ["Our DFT code projects the states on free atoms' orbitals, made orthogonal by Löwdin's method, and our own script averages over energy, so counts and shares are approximate.", "A shell's centre is the mean energy of the middle 80% of its filled states, over all its element's atoms, and its marks are the means around their 10% and 90% points. Its count includes its share of the bonds, so a formally empty shell has one too.", "What a shell has below the lowest energy that is counted, as in the 2s bands of N, O and F, is left out, so its count can be short.", "Energies are from the valence-band top, and states are counted down to −12 eV, or −17 for Hg 5d. A shell may have gaps between its marks, so its centre is a mean and needn't be a level. Weight in a distant band can pull a mark far out, and the centre too.", "The shares of the highest filled and the lowest empty state are means over any states that are degenerate with them. Those within 0.3 eV can differ, since a flatter band nearby can outweigh that state.", "These states are calculated without spin–orbit coupling, which would split Hg 5d.", "The remaining notes are on the crystal's structure and ground state.", "The gap in r²SCAN+rVV10 is typically 20 to 30% too narrow, by our tests."], "caution": "Some of these results are doubtful; see the notes after them.", "structure": {"cell": {"a": 4.641, "b": 11.287, "c": 7.166}, "sites": [["Hg", "4c", 0.0648, 0.25, 0], ["H", "4d", 0.0403, 0.5884, 0.25], ["Cl", "4d", 0.4965, 0.4412, 0.25], ["O", "4d", 0.0801, 0.1605, 0.25], ["O", "4d", 0.1701, 0.4468, 0.25], ["O", "8e", 0.4278, 0.6299, 0.5817]], "relaxed_in": "r²SCAN+rVV10", "starting_structure": "a measured one from the Crystallography Open Database"}, "values": {"filled_shells": {"Hg 5d": {"electrons_per_atom": 9.8, "centre_eV": -4.73, "lower_mark_eV": -6.5, "upper_mark_eV": -2.7}, "H 1s": {"electrons_per_atom": 0.3, "centre_eV": -6.81, "lower_mark_eV": -8.2, "upper_mark_eV": -3.3}, "Cl 3p": {"electrons_per_atom": 2.4, "centre_eV": -6.79, "lower_mark_eV": -9.2, "upper_mark_eV": -1.9}, "O 2p": {"electrons_per_atom": 4.8, "centre_eV": -3.09, "lower_mark_eV": -7.4, "upper_mark_eV": -0.5}}, "shares_within_0.3_eV_of_the_valence_band_top_percent": {"O 2p": 74, "Hg 5d": 8, "Cl 3p": 7, "the rest": 10}, "shares_within_0.3_eV_of_the_conduction_band_bottom_percent": {"O 2p": 18, "Hg 5d": 5, "H 1s": 4, "Cl 3p": 3, "the rest": 70}, "shares_of_the_highest_filled_state_percent": {"O 2p": 74, "Hg 5d": 8, "Cl 3p": 8, "the rest": 10}, "shares_of_the_lowest_empty_state_percent": {"O 2p": 18, "H 1s": 5, "Hg 5d": 5, "Cl 3p": 4, "the rest": 68}}, "ground_state": {"method": "r²SCAN+rVV10", "program": "our DFT code", "energy_above_hull_meV_per_atom": 131, "magnetic_order": "none"}, "notes_on_the_results": {"notes": ["The rest of the states lies in shells that aren't named, such as most elements' outer s, or in no orbital, as between the atoms. At the conduction-band bottom it is so large that the named shells are a poor description. Most metals' empty p shells aren't projected on, so their neighbours' counts and shares take in part of that weight."]}, "run_times": {"this_property": ["Our DFT code, r²SCAN+rVV10 single point with density of states (28 atoms, 72 k-points, 480-point k-mesh for the density of states): 38 s on 16 vCPUs (AMD EPYC)."]}}